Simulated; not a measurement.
{"formula": "HfRhAl", "space_group": "P-62m", "property": "optical response and colour of a metal", "method": {"name": "r²SCAN", "program": "dft", "known_error": "In our tests on 21 metals, its reflectance near 633 nm missed the measured one by 4 percentage points in the median, but by 19 to 28 in copper, TiN and AuAl₂, and in an earlier test by 38 in VN."}, "notes": ["The spectrum is that of independent particles, without local fields or spin–orbit coupling. The free electrons' damping isn't calculated, but taken as 0.1 eV. The transitions between bands are smeared by 0.1 eV, and their lifetimes, which would smooth peaks and dips, are left out.", "A reflectance is a flat surface's at normal incidence, and the colour is that of its mirror reflection in daylight. They and ε are means over polarisations. The film is free-standing and has that mean ε, and the sunlight is AM1.5G. The sphere is far smaller than the wavelength, and a value for a range is a mean over photon energy.", "The lowest plasmon is taken as the first energy at which ε₁ rises through zero with an ε₂ under 2, or under 5 if that zero is sharp. The strongest peak of energy loss can lie far higher. Over 8 eV ε₁ often grazes zero, so the plasmon can be many eV wide, and another zero could have counted. Its energy hasn't been tested against measurement."], "caution": "The crystal's structure or ground state is in some doubt; see the notes after the results.", "values": {"unscreened_plasma_energy_of_free_electrons_eV": 3.46, "least_unscreened_plasma_energy_over_polarisations_eV": 2.55, "polarisation_of_plasmon_and_onset": "along c", "lowest_plasmon_eV": 17.65, "interband_onset_eV": null, "reflectance_percent": {"450 nm": 55, "550 nm": 52, "633 nm": 52, "650 nm": 52}, "permittivity_at_633_nm": {"ε1": 7.5, "ε2": 23}, "interband_ε2": {"0.5 eV": 71, "0.75 eV": 27, "1 eV": 23, "1.25 eV": 18, "1.5 eV": 15, "2 eV": 22, "3 eV": 15, "5 eV": 10}, "colour_CIELAB": {"L*": 77, "a*": -2, "b*": -3, "C*": 3}, "sunlight_absorbed_by_an_opaque_piece_percent": 46, "daylight_through_a_10_nm_film_percent": 19, "width_of_hyperbolic_range_eV": 0.0, "absorption_of_a_small_sphere_in_water_um2_per_um3": {"400 to 700 nm": 12, "700 to 1350 nm": 5.8}, "mean_interband_ε2_from_800_to_2500_nm": 27}, "structure": {"cell": {"a": 7.174, "c": 3.392}, "sites": [["Hf", "3f", 0.4035, 0, 0], ["Rh", "1a", 0, 0, 0], ["Rh", "2d", "1/3", "2/3", 0.5], ["Al", "3g", 0.7402, 0, 0.5]], "relaxed_in": "r²SCAN", "starting_structure": "a calculated one from the Open Quantum Materials Database"}, "ground_state": {"method": "r²SCAN", "program": "dft", "energy_above_hull_meV_per_atom": 9, "magnetic_order": "none"}, "notes_on_the_results": {"notes": ["The free electrons' plasma energy is 3.46 eV (2.6 across c and 4.8 along c). The plasmon is given for light polarised along c, where the crystal conducts best. That polarisation's ε₁ first rises through zero at 1.45 eV, but with an ε₂ of 12 that is too damped to count as a plasmon. The lowest zero that is sharp, or has little loss, is the plasmon at 17.65 eV.", "Up to 8 eV, the mean ε₂ of the transitions between bands has a local peak of 26 at 2.4 eV. For light polarised along c, the ε₂ of the transitions between bands is already over 1 at 0.3 eV, the lowest energy that is looked at, so no onset is given. A clear window, in which it stays under 1 just above the plasmon, is looked for only where the plasmon lies under 5 eV.", "At 633 nm, depending on the polarisation, it reflects 53% across c and 49% along c, a contrast of 4 points.", "Between 0.5 and 5 eV, a small sphere of it in water absorbs with its most prominent peak at 1.40 eV, where its cross-section for each volume is 7.5 μm² per μm³ and ε is −2.4 + 12i for the polarisation that absorbs most. By 5 eV that cross-section has risen further, to 50. The sphere's plasmon needs ε₁ near −3.5 and a small ε₂.", "From 2.48 eV to 3.77 eV, ε₁ is negative for one polarisation and positive for another, and that is the widest of several such stretches. But to count as hyperbolic it has to be larger in size than ε₂ in both, and no such range is 0.05 eV wide. Within that stretch it comes nearest at 2.64 eV, where ε is −4.9 + 22i across c and 4.3 + 19i along c.", "The remaining notes are on the crystal's structure and ground state.", "The crystal lies 9 meV per atom above another structure of this formula, one from our own calculations in space group Pnma."]}, "run_times": {"this_property": ["r²SCAN single point with independent-particle optics (9 atoms, 468 k-points, 148 bands, k·p interpolation between the k-points): 1.7 min on 4 vCPUs (AMD EPYC)."]}}